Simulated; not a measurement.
{"formula": "Cu2CdSiTe4", "space_group": "I-42m", "property": "point defect", "of": {"defect": "Eu on Cd's site"}, "method": {"name": "HSE06 supercell at one k-point, with the atoms held where r²SCAN+rVV10 left them after a search in PBEsol, and corrected for its size", "program": "VASP 6.6.1, with our DFT code for the band gap and the permittivities, and pydefect 0.10.1 for the correction", "known_error": "Levels of a 4f shell weren't checked against measurement, but in r²SCAN Eu's lay 1.1 and 2.9 eV nearer the valence band, in two crystals, than an empirical model of spectra puts them."}, "notes": ["Charges from +1 to −1 were calculated, in a supercell of 48 atoms whose images lie 11.3 Å apart. There, at one mean-value k-point, away from Γ, VASP relaxed nine defect structures with PBEsol, and then, with r²SCAN+rVV10, the best at each charge that the defect held. A relaxation stops, often at its first step in the second functional, once it is predicted to gain under 4 meV more in the first or 8 meV in the second, and that gain is counted. One that runs out of steps may have up to 50 meV left. The size correction (after Kumagai and Oba) uses a static permittivity of 12.4 to 12.6 by axis.", "Where Eu has a partly filled d or f shell, its levels are less sure, since its structures and spins are r²SCAN's, and a hybrid too can misplace such a shell. Spin–orbit coupling is left out, though it is strong in the f shell of Eu.", "Each charge's spin was set by Hund's rule. Only the nearest neighbours are listed, so longer bonds may be left out.", "The remaining notes are on the crystal's structure and ground state.", "r²SCAN+rVV10 puts Cu's and Ag's filled d levels too high, so such a compound's gap is typically 0.6 to 1.1 eV too narrow, and can close.", "With spin–orbit coupling a gap in r²SCAN+rVV10 is usually too narrow, so it needn't be nearer the real one than the gap without."], "values": {"host_band_gap_eV": 1.29, "stable_charges": [0], "transition_levels": []}, "structure": {"cell": {"a": 6.116, "c": 11.785}, "sites": [["Cu", "4d", 0, 0.5, 0.25], ["Cd", "2a", 0, 0, 0], ["Si", "2b", 0, 0, 0.5], ["Te", "8i", 0.2299, 0.2299, 0.3652]], "relaxed_in": "r²SCAN+rVV10", "starting_structure": "a calculated one from the Materials Project"}, "ground_state": {"method": "r²SCAN+rVV10", "program": "our DFT code", "energy_above_hull_meV_per_atom": 8, "magnetic_order": "none"}, "notes_on_the_results": {"notes": ["VASP then ran HSE06 on three of the defect's structures and on the perfect cell, with the atoms held. Those are the states that were stable in r²SCAN or might become so, and the hybrid hasn't tested any other charge. The valence-band top is the perfect cell's highest level, moved by r²SCAN's step from its k-point to the true top, and the gap of 1.3 eV is HSE06's by our DFT code. These values leave out spin–orbit coupling, which narrows the ground state's gap by 0.17 eV.", "The defect is neutral at every Fermi level, with no level found in the gap. No positive state was found to be stable in the gap. No negative state was found to be stable in the gap (though the crossing (0/−1) lies only 0.37 eV inside the conduction band).", "Counting from the valence-band top, the study from r²SCAN+rVV10's energies, in the same gap, has no level in the gap.", "At a charge of 0, with seven unpaired electrons and 99% of the atoms' spin on one Eu, it has 4 Te at 3.02 to 3.22 Å and 3 Cu at 3.64 to 3.67 Å, where Cd had 4 Te at 2.83 Å, and lies 1.0 Å off the site.", "In HSE06 some of the charge is in a band at a charge of +1, so that state is left out."]}, "run_times": {"this_property": ["Our DFT code, r²SCAN single point, 2 runs (8 atoms): 11 s (75 k-points) and 17 s (200 k-points) on 4 vCPUs (Intel Xeon).", "Our DFT code, r²SCAN single point with band energies, 3 runs (8 atoms, 5×5×5 k-mesh): from 7 s (bands at 4 k-points) to 17 s (bands at 70 k-points) on 4 vCPUs (AMD EPYC), summing to 32 s.", "Our DFT code, HSE06 single point with band energies (8 atoms, 75 k-points, bands at 3 k-points): 75 s on 16 vCPUs (Intel Xeon).", "Our DFT code, r²SCAN DFPT Γ-point phonons, permittivity and Born charges with their ground state (8 atoms, 200 k-points, further k-points of its own for the field's response): 4.3 min on 4 vCPUs (Intel Xeon 6975P-C).", "pydefect, finite-size charge corrections, 11 runs: 2 to 3 s each on 4 vCPUs (AMD EPYC), summing to 25 s.", "Its runs, timed or not, include those on the perfect crystal, and the semilocal search for the defect's structures."]}}